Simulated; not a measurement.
{"formula": "Y3GaO", "space_group": "Cmcm", "property": "Bader charges", "method": {"name": "r²SCAN, with Bader's analysis of the density", "program": "our DFT code", "known_error": "In our tests on over 100 crystals, our DFT code's and VASP's mean charges of an element differed by 0.01 e in the median, and by about 0.3 e at most, in perchlorates, where our DFT code's match a calculation with all the electrons."}, "notes": ["Sites are numbered by element in the order of the structure's list, and are given only where an element's atoms differ by 0.05 e or more.", "A Bader charge is not an oxidation state: in a salt it's usually smaller, and in an alloy it also counts how the atoms share the space.", "Our own script averages the atoms' charges, and gives any maximum of the density on a bond between two like atoms of a non-metal or metalloid to those atoms.", "Electrons between the atoms, as in an electride, count as an atom's unless the density has a maximum there."], "caution": "The crystal's structure or ground state is in some doubt; see the notes after the results.", "values": {"mean_charges_e": {"Y": 1.27, "Ga": -2.25, "O": -1.57}, "charges_of_unlike_sites_e": {"Y1": 1.06, "Y2": 1.38}, "mean_basin_volumes_Å3": {"Y": 18.9, "Ga": 34.8, "O": 13.9}}, "structure": {"cell": {"a": 3.669, "b": 12.217, "c": 9.404}, "sites": [["Y", "4c", 0, 0.0533, 0.25], ["Y", "8f", 0, 0.3714, 0.0498], ["Ga", "4c", 0, 0.7472, 0.25], ["O", "4a", 0, 0, 0]], "relaxed_in": "r²SCAN", "starting_structure": "a calculated one from the Alexandria database"}, "ground_state": {"method": "r²SCAN", "program": "our DFT code", "energy_above_hull_meV_per_atom": 36, "magnetic_order": "antiferromagnetic"}, "notes_on_the_results": {"notes": ["The remaining notes are on the crystal's structure and ground state.", "Only some starts reach its moments, and DFT often gives such a metal moments that the real one lacks, so this one's may not be real."]}, "run_times": {"this_property": ["Our DFT code, r²SCAN single point with Bader charges (20 atoms, 216 k-points, spin-polarised): 89 s on 16 vCPUs (AMD EPYC)."]}}